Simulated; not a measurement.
{"formula": "Y3AgZn8", "space_group": "R3m", "property": "orbital make-up of the electronic states", "method": {"name": "r²SCAN, with Löwdin's projections of the states", "program": "our DFT code", "known_error": "In our tests on 61 crystals, our DFT code and VASP agreed within 0.05 eV on a centre and 1 point on a share nine times in ten, but another choice of orbitals often changes a share by 10 to 60% of itself, and typically moves a centre by 0.1 eV, or by 0.3 for an early metal's d and 0.7 for a metal's p."}, "notes": ["Our DFT code projects the states on free atoms' orbitals, made orthogonal by Löwdin's method, and our own script averages over energy, so counts and shares are approximate.", "A shell's centre is the mean energy of the middle 80% of its filled states, over all its element's atoms, and its marks are the means around their 10% and 90% points. Its count includes its share of the bonds, so a formally empty shell has one too.", "In our tests against measurement (in arXiv:1505.05245 and arXiv:2007.11150), r²SCAN put the d states of Zn and Cd 1.6 to 3.2 eV too high.", "Energies are from the Fermi level, and states are counted down to −12 eV, or −17 for Y 4d and Zn 3d. A shell may have gaps between its marks, so its centre is a mean and needn't be a level. Weight in a distant band can pull a mark far out, and the centre too.", "Densities of states are of both spins, and are converged to about 5%, except beside narrow peaks and in dips. Those at the Fermi level are averaged over about 0.1 eV, so beside a steep edge they take in its tail.", "The d shell of Y is wide enough to take in part of the neighbours' states, so its weight in the filled states and at the Fermi level can be too high."], "caution": "Some of these results are doubtful; see the notes after them.", "structure": {"cell": {"a": 5.317, "c": 26.419}, "sites": [["Y", "3a", 0, 0, 0], ["Y", "3a", 0, 0, 0.1267], ["Y", "3a", 0, 0, 0.5103], ["Ag", "3a", 0, 0, 0.6297], ["Zn", "3a", 0, 0, 0.3152], ["Zn", "3a", 0, 0, 0.8173], ["Zn", "9b", 0.1659, 0.8341, 0.399], ["Zn", "9b", 0.1662, 0.8338, 0.9]], "relaxed_in": "r²SCAN", "starting_structure": "a calculated one from the Alexandria database"}, "values": {"filled_shells": {"Y 4d": {"electrons_per_atom": 2.8, "centre_eV": -2.05, "lower_mark_eV": -6.2, "upper_mark_eV": -0.3}, "Ag 4d": {"electrons_per_atom": 9.8, "centre_eV": -5.07, "lower_mark_eV": -5.7, "upper_mark_eV": -4.5}, "Zn 3d": {"electrons_per_atom": 10.0, "centre_eV": -7.53, "lower_mark_eV": -8.1, "upper_mark_eV": -7.1}}, "states_at_the_fermi_level_per_eV_per_atom": 0.44, "mean_states_per_eV_per_atom_in_ranges_from_the_fermi_level": {"−1.5 to 0 eV": 0.45, "−0.3 to 0 eV": 0.41, "0 to 0.3 eV": 0.38, "0 to 1.5 eV": 0.48}, "shares_at_the_fermi_level_percent": {"Y 4d": 56, "Zn 3d": 2, "Ag 4d": 1, "the rest": 42}, "states_at_the_fermi_level_per_eV_per_atom_of_its_element": {"Y 4d": 0.97, "Ag 4d": 0.048, "Zn 3d": 0.011}}, "ground_state": {"method": "r²SCAN", "program": "our DFT code", "energy_above_hull_meV_per_atom": 74, "magnetic_order": "none"}, "notes_on_the_results": {"notes": ["Within 1.5 eV of the Fermi level the density of states, per eV and atom and averaged over about 0.1 eV, is highest (0.70) at +0.60 eV. It stays above half of that from −1.48 to +1.03 eV. Within 1.5 eV of the Fermi level it is lowest (0.34) at the lower end of that range.", "The rest of the states lies in shells that aren't named, such as most elements' outer s, or in no orbital, as between the atoms. At the Fermi level it is so large that the named shells are a poor description. Most metals' empty p shells aren't projected on, so their neighbours' counts and shares take in part of that weight."]}, "run_times": {"this_property": ["Our DFT code, r²SCAN single point with density of states (12 atoms, 8×8×8 k-mesh, 15×15×15 k-mesh for the density of states): 74 s on 16 vCPUs (AMD EPYC)."]}}